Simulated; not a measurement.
{"material": "amorphous Hf₀.₉Sr₀.₁O₁.₉ on monolayer MoS₂", "family": "amorphous insulators on monolayer channels", "design": {"channel": "MoS2", "host": "Hf", "guest": "Sr", "share": 0.1, "nitrogen": 0}, "what": "one periodic stack of amorphous Hf₀.₉Sr₀.₁O₁.₉ and monolayer MoS₂, with two interfaces", "formula": "Hf34Mo12Sr4H8O76S24", "method": "A stack is periodic, with one perfect trigonal prismatic sheet of 12 formula units between the two faces of a film of the insulator. The film was melted and quenched alone by the learned potential PET-MAD, with every mass set to 25 u, and four hydrogens on each face, which extra anions balance (two H₂O in an oxide). Restraints kept it within 21 Å, the anions apart, and each hydrogen on an anion near its face. That potential, with D3's dispersion, laid the sheet on the film and set the stack's height. Then r²SCAN+rVV10 relaxed its atoms for up to about eight steps at Γ, and r²SCAN at one other k-point lined up the sheet and the film's middle by the potentials at their atoms. The insulator's edges are medians over 6 cells of the glass alone, which PET-MAD quenched and r²SCAN relaxed. They are from PBE0 with 1/ε∞ of exact exchange, in one snapshot of PET-MAD's zero-point and 300 K vibrations. The sheet is cut from the 2H crystal, as r²SCAN+rVV10 relaxes that. Its edges are the free sheet's in HSE06, each moved as spin–orbit coupling moves r²SCAN's. The code is our DFT code, but for the crystal, the spin–orbit shifts and the glass's ε∞, which are VASP's.", "check_against_measurements": {"summary": "This method failed its check, against 20 barriers for holes by photoemission on MoS₂ and WS₂ of one or more layers. A change of insulator was 1.31 eV off (root mean square), where 0.5 was allowed and predicting no change gives 1.28. The values were 1.0 eV off, and the worst, one each of TiO₂ and ZnO, 2.5 eV. Three changes of channel on silica were 0.95 eV off, against 0.57. Six conduction edges by internal photoemission were from 0.4 eV too low to 1.4 eV too high. These figures are from before hydrogen was tethered to the anions in the melt. The channel's gap, which the barrier for electrons subtracts, is unchecked, as are the density, the permittivity and the bonds.", "properties": {}}, "caveats": ["The barriers rest on the dipoles of the film's faces, which the potential and the assumed amount of hydrogen set, and the standard errors leave that out. The potential feels no long-range field, and nothing keeps a film unpolarised. So a stack's barriers are for the film's middle, between faces whose own can differ by 2 eV. An insulator that is grown on a sheet may meet it quite differently, and its screening of the sheet's gap isn't included.", "A stack has a gap if r²SCAN gives it over 0.3 eV at its one k-point. The others are averaged in, and the mean is unsound if they are the majority.", "By our own rule, a cell is partly crystallised if its cations' strongest Bragg peak is over half a perfect crystal's. Glassy ones have 0.15 to 0.4 of it, and some lie between.", "The hybrid's gaps of these glasses can miss those of real films by about 2 eV either way. Silica's is 9.9 eV against a measured 8.9 (Afanas'ev and Stesmans, 2000).", "The quick quench leaves defects in some films, such as molecules of water, or silicon with under four anions."], "against_photoemission": "This very pair wasn't compared. In the check's HfO₂ on multilayer MoS₂, the barrier for holes is 0.19 eV above the median of 2 series of measurements (whose values span 0.2 eV). This design may miss by another amount.", "this_stack": {"electron_barrier_ev": 1.992, "hole_barrier_ev": 2.048, "r2scan_gap_at_one_k_point_ev": 2.101}, "mean_of_all_stacks": {"electron_barrier_ev": 2.773, "hole_barrier_ev": 1.268, "percent_with_a_gap": 100.0}, "partly_crystallised": false, "strongest_bragg_peak_of_the_cations": 0.235, "closest_pair_across_without_hydrogen": {"atoms": "S–O", "angstrom": 2.96}, "hydrogens_on_no_anion": 0, "oxygens_with_two_or_more_hydrogens": 0, "quench_ps": 14.7, "structure_from_learned_potential": {"lattice_angstrom": [[11.0, 0.0, 0.0], [-5.5, 9.526, 0.0], [0.0, 0.0, 25.667]], "sites_fractional": [["Mo", 0.168, 0.6611, 0.0576], ["S", 0.8345, 0.3282, 0.9973], ["S", 0.8361, 0.3291, 0.1183], ["Mo", 0.3363, 0.9953, 0.0579], ["S", 0.0022, 0.6617, 0.9973], ["S", 0.0022, 0.6614, 0.1185], ["Mo", 0.1683, 0.1617, 0.0571], ["S", 0.8364, 0.8279, 0.9979], ["S", 0.8348, 0.8284, 0.118], ["Mo", 0.3337, 0.4948, 0.0572], ["S", 0.0013, 0.1615, 0.9968], ["S", 0.0019, 0.1624, 0.1177], ["Mo", 0.5016, 0.8284, 0.0575], ["S", 0.1676, 0.4954, 0.9967], ["S", 0.1677, 0.4948, 0.1179], ["Mo", 0.5015, 0.3278, 0.0571], ["S", 0.1695, 0.9945, 0.9976], ["S", 0.1692, 0.9963, 0.1183], ["Mo", 0.6675, 0.6608, 0.0575], ["S", 0.335, 0.3282, 0.9964], ["S", 0.3338, 0.3287, 0.1171], ["Mo", 0.835, 0.9955, 0.0575], ["S", 0.5007, 0.6612, 0.9971], ["S", 0.5009, 0.6613, 0.118], ["Mo", 0.6694, 0.1621, 0.0581], ["S", 0.3348, 0.8284, 0.9972], ["S", 0.3351, 0.8281, 0.1182], ["Mo", 0.8357, 0.4951, 0.0578], ["S", 0.5038, 0.1613, 0.9976], ["S", 0.5024, 0.1627, 0.1183], ["Mo", 0.003, 0.8278, 0.058], ["S", 0.669, 0.4952, 0.9969], ["S", 0.6678, 0.4949, 0.118], ["Mo", 0.0016, 0.3287, 0.0574], ["S", 0.6687, 0.9956, 0.9971], ["S", 0.6687, 0.9951, 0.1183], ["O", 0.6681, 0.7856, 0.8985], ["O", 0.2849, 0.0801, 0.5836], ["O", 0.4569, 0.0283, 0.5481], ["O", 0.7742, 0.6294, 0.5314], ["O", 0.9382, 0.1048, 0.4109], ["Hf", 0.5661, 0.9341, 0.521], ["Hf", 0.9403, 0.0903, 0.4908], ["O", 0.6681, 0.9946, 0.7809], ["O", 0.6742, 0.2102, 0.6736], ["O", 0.2946, 0.3513, 0.5826], ["O", 0.1579, 0.6262, 0.4368], ["O", 0.0782, 0.0364, 0.5304], ["O", 0.605, 0.7826, 0.5508], ["Hf", 0.2404, 0.9027, 0.6281], ["O", 0.8716, 0.6358, 0.7068], ["O", 0.4602, 0.6904, 0.3501], ["O", 0.7164, 0.4664, 0.6178], ["Hf", 0.3897, 0.7535, 0.4112], ["Hf", 0.5213, 0.453, 0.5938], ["Hf", 0.6579, 0.8271, 0.6329], ["O", 0.5114, 0.9637, 0.8798], ["O", 0.9416, 0.1405, 0.5689], ["O", 0.3136, 0.2396, 0.4861], ["O", 0.2057, 0.9928, 0.4219], ["O", 0.3774, 0.165, 0.8973], ["Hf", 0.958, 0.8334, 0.6742], ["O", 0.6418, 0.4195, 0.7396], ["O", 0.5265, 0.6107, 0.6336], ["Sr", 0.757, 0.4611, 0.3699], ["O", 0.9896, 0.535, 0.5369], ["O", 0.6148, 0.5599, 0.4229], ["Hf", 0.5248, 0.3467, 0.4628], ["O", 0.1584, 0.8414, 0.6993], ["Hf", 0.1867, 0.6745, 0.5221], ["O", 0.8952, 0.0026, 0.8425], ["O", 0.4304, 0.0153, 0.6585], ["Hf", 0.8531, 0.9971, 0.7577], ["O", 0.8224, 0.2738, 0.3734], ["Hf", 0.6517, 0.6973, 0.485], ["O", 0.7932, 0.6087, 0.8242], ["O", 0.4304, 0.0199, 0.7637], ["Hf", 0.7962, 0.4194, 0.818], ["O", 0.1579, 0.0787, 0.2998], ["O", 0.5305, 0.9771, 0.3925], ["O", 0.0287, 0.7777, 0.6074], ["O", 0.2627, 0.755, 0.5933], ["O", 0.6468, 0.9952, 0.6], ["O", 0.9455, 0.3954, 0.6563], ["Hf", 0.7432, 0.0828, 0.3968], ["O", 0.4176, 0.7101, 0.8128], ["O", 0.2271, 0.9411, 0.8303], ["Hf", 0.1107, 0.7775, 0.4186], ["O", 0.7465, 0.2565, 0.5738], ["Sr", 0.9552, 0.9372, 0.3578], ["O", 0.0118, 0.8497, 0.8974], ["Sr", 0.0814, 0.3699, 0.3922], ["O", 0.7295, 0.4029, 0.4652], ["Hf", 0.8435, 0.1863, 0.6253], ["O", 0.5481, 0.3111, 0.5458], ["O", 0.9261, 0.4424, 0.8721], ["O", 0.7429, 0.0719, 0.481], ["Hf", 0.9443, 0.8172, 0.545], ["Hf", 0.5676, 0.0155, 0.7145], ["Hf", 0.0549, 0.3638, 0.7198], ["O", 0.9968, 0.9219, 0.7518], ["O", 0.3963, 0.3064, 0.2304], ["O", 0.1174, 0.0323, 0.6589], ["Hf", 0.7947, 0.4308, 0.6865], ["Hf", 0.7197, 0.6387, 0.754], ["Hf", 0.3607, 0.2545, 0.3031], ["O", 0.1864, 0.5743, 0.7271], ["O", 0.276, 0.8347, 0.3715], ["O", 0.6223, 0.2557, 0.8331], ["Hf", 0.4423, 0.0763, 0.8456], ["O", 0.726, 0.7966, 0.7988], ["Hf", 0.1303, 0.1574, 0.6019], ["Hf", 0.3988, 0.0539, 0.384], ["O", 0.1148, 0.8229, 0.5013], ["O", 0.8517, 0.8669, 0.4809], ["Hf", 0.7877, 0.4411, 0.5402], ["O", 0.512, 0.5514, 0.7548], ["O", 0.761, 0.7993, 0.7003], ["O", 0.8855, 0.3941, 0.7539], ["O", 0.4564, 0.2985, 0.6495], ["O", 0.0543, 0.2518, 0.6532], ["O", 0.7423, 0.9474, 0.3408], ["O", 0.572, 0.8048, 0.4515], ["O", 0.4684, 0.1367, 0.4572], ["Hf", 0.4533, 0.5162, 0.37], ["O", 0.5013, 0.5014, 0.5147], ["O", 0.3367, 0.5216, 0.4322], ["Hf", 0.5403, 0.1748, 0.605], ["O", 0.4962, 0.8047, 0.6938], ["Hf", 0.4232, 0.3517, 0.7217], ["O", 0.4628, 0.3015, 0.3855], ["O", 0.3097, 0.1877, 0.7619], ["Hf", 0.2096, 0.9807, 0.7591], ["O", 0.2763, 0.3639, 0.3382], ["Hf", 0.2814, 0.4078, 0.5013], ["Hf", 0.5869, 0.8588, 0.8448], ["Hf", 0.3835, 0.636, 0.7428], ["O", 0.0832, 0.2936, 0.4813], ["O", 0.3686, 0.8338, 0.4838], ["O", 0.5659, 0.4783, 0.3091], ["O", 0.9437, 0.7102, 0.3778], ["O", 0.8519, 0.8626, 0.6075], ["O", 0.7765, 0.0361, 0.6854], ["Sr", 0.2561, 0.5406, 0.6273], ["Hf", 0.2916, 0.0497, 0.5036], ["O", 0.4301, 0.1214, 0.3124], ["O", 0.9902, 0.1983, 0.7639], ["Hf", 0.8314, 0.794, 0.8656], ["O", 0.2808, 0.4175, 0.7113], ["O", 0.2712, 0.5595, 0.5365], ["H", 0.5743, 0.515, 0.2744], ["H", 0.421, 0.2717, 0.2003], ["H", 0.6483, 0.8716, 0.333], ["H", 0.1683, 0.0166, 0.276], ["H", 0.9718, 0.0858, 0.8574], ["H", 0.0983, 0.8784, 0.8771], ["H", 0.9333, 0.4245, 0.9081], ["H", 0.2788, 0.1206, 0.9047]]}, "structure_after_r2scan": {"lattice_angstrom": [[11.0, 0.0, 0.0], [-5.5, 9.526, 0.0], [0.0, 0.0, 25.667]], "sites_fractional": [["Mo", 0.1703, 0.6252, 0.0557], ["S", 0.8371, 0.2915, 0.9952], ["S", 0.8382, 0.2929, 0.1166], ["Mo", 0.3381, 0.959, 0.0559], ["S", 0.0044, 0.6259, 0.9945], ["S", 0.0038, 0.6254, 0.1165], ["Mo", 0.1701, 0.1243, 0.0552], ["S", 0.8368, 0.7903, 0.9952], ["S", 0.8369, 0.7915, 0.1162], ["Mo", 0.3367, 0.4589, 0.0561], ["S", 0.0034, 0.1249, 0.9943], ["S", 0.0038, 0.1245, 0.1161], ["Mo", 0.5041, 0.7917, 0.0558], ["S", 0.1706, 0.4588, 0.9948], ["S", 0.1699, 0.4585, 0.1167], ["Mo", 0.5039, 0.2914, 0.0552], ["S", 0.1723, 0.9583, 0.995], ["S", 0.1708, 0.9588, 0.1166], ["Mo", 0.6693, 0.6244, 0.0556], ["S", 0.3371, 0.2932, 0.995], ["S", 0.336, 0.2903, 0.1154], ["Mo", 0.8366, 0.9583, 0.0554], ["S", 0.5022, 0.6243, 0.995], ["S", 0.5039, 0.6251, 0.1169], ["Mo", 0.6706, 0.125, 0.0563], ["S", 0.3374, 0.7919, 0.9948], ["S", 0.3373, 0.7917, 0.1165], ["Mo", 0.8375, 0.4593, 0.0555], ["S", 0.5053, 0.125, 0.9952], ["S", 0.504, 0.1258, 0.1169], ["Mo", 0.0046, 0.792, 0.0556], ["S", 0.6703, 0.4583, 0.9943], ["S", 0.6702, 0.4581, 0.1162], ["Mo", 0.0043, 0.2919, 0.0557], ["S", 0.67, 0.9593, 0.9951], ["S", 0.6708, 0.958, 0.1168], ["O", 0.664, 0.788, 0.8996], ["O", 0.2868, 0.0934, 0.584], ["O", 0.461, 0.044, 0.5489], ["O", 0.7652, 0.6368, 0.5351], ["O", 0.9369, 0.111, 0.4114], ["Hf", 0.5664, 0.947, 0.5221], ["Hf", 0.94, 0.0991, 0.4917], ["O", 0.666, 0.0013, 0.7809], ["O", 0.6751, 0.2204, 0.6744], ["O", 0.2934, 0.3632, 0.5833], ["O", 0.1588, 0.6416, 0.4372], ["O", 0.0765, 0.0445, 0.5319], ["O", 0.5978, 0.7907, 0.5519], ["Hf", 0.2397, 0.9166, 0.6294], ["O", 0.8722, 0.6462, 0.7069], ["O", 0.4583, 0.7043, 0.3512], ["O", 0.7129, 0.4703, 0.6189], ["Hf", 0.3886, 0.7685, 0.4116], ["Hf", 0.5212, 0.4646, 0.5937], ["Hf", 0.6583, 0.8381, 0.634], ["O", 0.5158, 0.9746, 0.8805], ["O", 0.9438, 0.1541, 0.5691], ["O", 0.3121, 0.2509, 0.4872], ["O", 0.2061, 0.0077, 0.422], ["O", 0.381, 0.1707, 0.8984], ["Hf", 0.9566, 0.843, 0.6749], ["O", 0.6425, 0.43, 0.7391], ["O", 0.5287, 0.6212, 0.6345], ["Sr", 0.7584, 0.4744, 0.3705], ["O", 0.9868, 0.5569, 0.5371], ["O", 0.6124, 0.5715, 0.4241], ["Hf", 0.5237, 0.3587, 0.4635], ["O", 0.1579, 0.8517, 0.7002], ["Hf", 0.1866, 0.6892, 0.5225], ["O", 0.8844, 0.0096, 0.8444], ["O", 0.4313, 0.0265, 0.6587], ["Hf", 0.8521, 0.0082, 0.7587], ["O", 0.8216, 0.283, 0.3754], ["Hf", 0.6477, 0.7085, 0.4865], ["O", 0.7929, 0.6154, 0.8248], ["O", 0.4279, 0.025, 0.7641], ["Hf", 0.7932, 0.4255, 0.8182], ["O", 0.1627, 0.0953, 0.2983], ["O", 0.5306, 0.9915, 0.3939], ["O", 0.0282, 0.7879, 0.6083], ["O", 0.2632, 0.7701, 0.5933], ["O", 0.6501, 0.0069, 0.6003], ["O", 0.9483, 0.4055, 0.6569], ["Hf", 0.7428, 0.0919, 0.3982], ["O", 0.4188, 0.7206, 0.8138], ["O", 0.2265, 0.9527, 0.8308], ["Hf", 0.1109, 0.7927, 0.4184], ["O", 0.7481, 0.2686, 0.5747], ["Sr", 0.9561, 0.9519, 0.3539], ["O", 0.0125, 0.8633, 0.8963], ["Sr", 0.0811, 0.3778, 0.3918], ["O", 0.7288, 0.4161, 0.4655], ["Hf", 0.8441, 0.1961, 0.626], ["O", 0.5484, 0.3238, 0.5459], ["O", 0.9125, 0.4347, 0.8742], ["O", 0.7438, 0.0826, 0.482], ["Hf", 0.9419, 0.8235, 0.5461], ["Hf", 0.5666, 0.0251, 0.715], ["Hf", 0.0567, 0.3733, 0.7207], ["O", 0.996, 0.9335, 0.7521], ["O", 0.4087, 0.3338, 0.2321], ["O", 0.1201, 0.0405, 0.6587], ["Hf", 0.7973, 0.4413, 0.6872], ["Hf", 0.7196, 0.6475, 0.7548], ["Hf", 0.3654, 0.2707, 0.3037], ["O", 0.1872, 0.5846, 0.7282], ["O", 0.2769, 0.8504, 0.3718], ["O", 0.6194, 0.2606, 0.8297], ["Hf", 0.4422, 0.0815, 0.8456], ["O", 0.7265, 0.8049, 0.7997], ["Hf", 0.1314, 0.1683, 0.6026], ["Hf", 0.3997, 0.0695, 0.3844], ["O", 0.1139, 0.8361, 0.5011], ["O", 0.8479, 0.875, 0.4835], ["Hf", 0.7855, 0.4508, 0.5407], ["O", 0.5124, 0.5622, 0.7551], ["O", 0.7598, 0.8084, 0.7012], ["O", 0.8864, 0.4044, 0.7544], ["O", 0.4536, 0.3093, 0.6497], ["O", 0.0527, 0.2565, 0.655], ["O", 0.7409, 0.9585, 0.341], ["O", 0.5709, 0.8175, 0.4523], ["O", 0.4684, 0.1492, 0.4582], ["Hf", 0.4531, 0.5317, 0.3711], ["O", 0.4969, 0.5118, 0.5151], ["O", 0.3353, 0.5333, 0.4333], ["Hf", 0.5414, 0.1887, 0.6062], ["O", 0.4945, 0.8138, 0.694], ["Hf", 0.4242, 0.3631, 0.7218], ["O", 0.4615, 0.3117, 0.3864], ["O", 0.3139, 0.1988, 0.762], ["Hf", 0.2087, 0.9913, 0.7597], ["O", 0.2781, 0.3769, 0.3397], ["Hf", 0.2786, 0.4189, 0.5019], ["Hf", 0.5891, 0.8676, 0.8459], ["Hf", 0.3843, 0.647, 0.7441], ["O", 0.0821, 0.3016, 0.4806], ["O", 0.3687, 0.8467, 0.485], ["O", 0.5685, 0.4943, 0.3113], ["O", 0.9439, 0.7256, 0.3778], ["O", 0.8515, 0.8737, 0.6081], ["O", 0.7753, 0.0445, 0.686], ["Sr", 0.2605, 0.5582, 0.6284], ["Hf", 0.2917, 0.062, 0.5044], ["O", 0.4324, 0.1362, 0.3127], ["O", 0.9893, 0.2085, 0.7656], ["Hf", 0.8284, 0.7991, 0.8667], ["O", 0.2808, 0.4273, 0.7117], ["O", 0.2575, 0.5633, 0.5377], ["H", 0.5761, 0.5257, 0.2757], ["H", 0.423, 0.2974, 0.2002], ["H", 0.6473, 0.8861, 0.3309], ["H", 0.1736, 0.032, 0.2752], ["H", 0.9575, 0.0937, 0.8604], ["H", 0.1008, 0.8959, 0.8765], ["H", 0.9048, 0.3873, 0.9065], ["H", 0.2831, 0.1419, 0.9008]]}, "definitions": "The barrier for holes is the channel's valence edge less the insulator's, and that for electrons is the insulator's conduction edge less the channel's. By our own rule, the glass's valence edge passes over one filled level for every 20 anions, which in oxides usually puts it 0.2 to 0.7 eV under the highest, and with nitrogen can put it further. Its conduction edge passes over up to as many empty levels that are spread over fewer than ten atoms.", "run_times": ["r²SCAN and HSE06 on the channel in our DFT code, 2 runs (3 to 12 atoms): 8 to 30 s each on 16 vCPUs (AMD EPYC, Intel Xeon).", "melt, quench and vibrations of the glass with PET-MAD, 6 runs (99 atoms): 795 to 2,281 s each on 4 vCPUs (AMD EPYC, Intel Xeon).", "r²SCAN relaxation of the glass in our DFT code, 6 runs (99 atoms): 167 to 501 s each on 16 vCPUs (AMD EPYC, Intel Xeon).", "levels of the glass in our DFT code, once with HSE06 and twice with dielectric-dependent PBE0, 6 runs (99 atoms): 521 to 1,054 s each on 16 vCPUs (AMD EPYC).", "melt and quench of the film with PET-MAD, 16 runs (122 atoms): 1,901 to 2,333 s each on 4 vCPUs (AMD EPYC).", "relaxation of the sheet on the film with PET-MAD and D3, 16 runs (158 atoms): 383 to 559 s each on 4 vCPUs (AMD EPYC).", "r²SCAN+rVV10 relaxation of the stack in our DFT code, 15 runs (158 atoms): 84 to 326 s each on 16 vCPUs (AMD EPYC, Intel Xeon).", "r²SCAN+rVV10 relaxation of the stack in our DFT code, with no result as it stopped with an error, 2 runs: 316 to 386 s each on 16 vCPUs (AMD EPYC, Intel Xeon)."]}